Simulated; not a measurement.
{"formula": "SrCuScSeS2", "space_group": "Cmcm", "property": "phonon spectrum", "method": {"name": "harmonic phonons by finite displacements in r²SCAN", "program": "Our DFT code for the forces and phonopy 4.13 for the interpolation, with our own scripts for the force constants and sums", "known_error": "In our tests of r²SCAN, 11 of 136 crystals with a measured structure had an imaginary mode, and in 7 crystals whose lowest mode was at 20i to 73i cm⁻¹, VASP's lay within 9 cm⁻¹ of it."}, "notes": ["The force constants are from frozen waves at 6 distinct wavevectors, on a superlattice that is at least 7 Å across.", "The LO–TO splitting is from Born charges and ε∞ found by perturbation theory in our DFT code with r²SCAN.", "The optical frequencies at Γ are without the shift of the longitudinal modes.", "The zone's boundary is listed only where a wave doubles the cell.", "The dispersion's lines are in the reciprocal axes of the conventional cell, and run from Γ up to the wave that doubles the primitive cell. A point with * is interpolated, which is least sure for the lowest branches, and can make a real mode imaginary. At ζ = 0 the longitudinal modes have their shift for that direction. On a superlattice under 10 Å across, a low mode with * can be off by half or more, as one was in our test of HfVGe.", "A negative frequency is an imaginary one.", "Wavevectors q are in the reciprocal axes of the conventional cell. After ≡ comes the shortest equivalent one.", "The remaining notes are on the crystal's structure and ground state.", "r²SCAN puts Cu's and Ag's filled d levels too high, so such a compound's gap is typically 0.6 to 1.1 eV too narrow, and can close."], "caution": "Some of these results are doubtful; see the notes after them.", "structure": {"cell": {"a": 3.869, "b": 13.177, "c": 10.028}, "sites": [["Sr", "4c", 0, 0.2385, 0.25], ["Cu", "4c", 0, 0.5299, 0.25], ["Sc", "4a", 0, 0, 0], ["Se", "4c", 0, 0.9184, 0.25], ["S", "8f", 0, 0.3725, 0.562]], "relaxed_in": "r²SCAN", "starting_structure": "a calculated one from the Open Quantum Materials Database"}, "values": {"has_imaginary_modes": true, "most_imaginary_frequency_cm-1": -31, "most_imaginary_at": "q = (1, 0, 0) ≡ (0, 1, 0)", "highest_frequency_cm-1": 327, "optical_frequencies_at_gamma_cm-1": [48, 64, 69, 79, 90, 96, 108, 108, 114, 117, 125, 131, 139, 151, 160, 182, 186, 187, 188, 190, 193, 194, 194, 201, 228, 248, 251, 270, 282, 286, 288, 288, 312], "highest_longitudinal_frequency_at_gamma_cm-1": 327, "frequencies_at_zone_boundary_cm-1": {"q = (1, 0, 0) ≡ (0, 1, 0)": [-31, 63, 65, 65, 75, 78, 86, 86, 96, 98, 98, 100, 109, 114, 135, 143, 147, 157, 182, 184, 185, 191, 193, 196, 200, 201, 203, 236, 250, 251, 275, 282, 284, 296, 301, 321], "q = (0, 0, 1/2)": [10, 10, 44, 44, 71, 71, 92, 92, 97, 97, 114, 114, 126, 126, 130, 130, 151, 151, 184, 184, 189, 189, 190, 190, 199, 199, 225, 225, 266, 266, 283, 283, 287, 287, 311, 311], "q = (1, 0, 1/2) ≡ (0, 1, 1/2)": [50, 50, 71, 71, 78, 78, 85, 85, 90, 90, 106, 106, 110, 110, 129, 129, 151, 151, 182, 182, 188, 188, 196, 196, 201, 201, 219, 219, 267, 267, 275, 275, 289, 289, 310, 310], "q = (1/2, 1/2, 0)": [54, 56, 75, 76, 94, 95, 98, 98, 101, 114, 117, 139, 143, 145, 152, 154, 180, 187, 188, 199, 199, 202, 210, 218, 221, 223, 230, 230, 232, 255, 264, 267, 277, 282, 282, 283], "q = (1/2, 1/2, 1/2)": [55, 55, 76, 76, 95, 95, 99, 99, 115, 115, 125, 125, 144, 144, 150, 150, 182, 182, 198, 198, 209, 209, 214, 214, 218, 218, 225, 225, 249, 249, 263, 263, 281, 281, 282, 282]}, "dispersion_cm-1": {"(ζ, 0, 0)": {"ζ = 0": [0, 0, 0, 48, 64, 69, 79, 91, 96, 108, 108, 114, 117, 125, 131, 139, 151, 160, 182, 187, 188, 190, 193, 193, 194, 201, 228, 248, 251, 270, 281, 286, 288, 288, 308, 312], "ζ = 1/2*": [52, 58, 76, 81, 90, 94, 97, 98, 99, 116, 119, 140, 143, 145, 152, 153, 183, 186, 187, 199, 200, 202, 210, 217, 222, 223, 230, 231, 234, 255, 260, 269, 276, 281, 282, 284], "ζ = 1": [-31, 63, 65, 65, 75, 78, 86, 86, 96, 98, 98, 100, 109, 114, 135, 143, 147, 157, 182, 184, 185, 191, 193, 196, 200, 201, 203, 236, 250, 251, 275, 282, 284, 296, 301, 321]}, "(0, ζ, 0)": {"ζ = 0": [0, 0, 0, 48, 64, 69, 79, 90, 96, 108, 108, 114, 117, 131, 131, 139, 160, 182, 183, 186, 187, 188, 190, 193, 194, 194, 201, 233, 248, 251, 270, 281, 286, 288, 310, 327], "ζ = 1/2*": [-18, 40, 54, 56, 68, 72, 73, 87, 97, 104, 104, 114, 115, 115, 133, 144, 159, 165, 183, 183, 186, 193, 193, 194, 197, 197, 202, 234, 250, 251, 274, 277, 285, 295, 306, 323], "ζ = 1": [-31, 63, 65, 65, 75, 78, 86, 86, 96, 98, 98, 100, 109, 114, 135, 143, 147, 157, 182, 184, 185, 191, 193, 196, 200, 201, 203, 236, 250, 251, 275, 282, 284, 296, 301, 321]}, "(0, 0, ζ)": {"ζ = 0": [0, 0, 0, 54, 64, 69, 79, 90, 96, 108, 108, 116, 117, 125, 131, 145, 151, 160, 182, 186, 187, 188, 190, 194, 194, 201, 227, 228, 251, 270, 280, 286, 288, 288, 310, 312], "ζ = 1/4*": [-11, 24, 31, 49, 58, 78, 80, 90, 94, 106, 110, 116, 118, 126, 130, 146, 147, 155, 182, 185, 187, 189, 190, 192, 197, 201, 225, 226, 258, 270, 281, 286, 286, 287, 310, 312], "ζ = 7/24*": [-12, 27, 29, 53, 57, 78, 83, 91, 94, 105, 111, 116, 119, 126, 130, 144, 148, 154, 183, 185, 188, 189, 190, 191, 197, 201, 225, 226, 259, 270, 281, 286, 286, 287, 310, 311], "ζ = 1/2": [10, 10, 44, 44, 71, 71, 92, 92, 97, 97, 114, 114, 126, 126, 130, 130, 151, 151, 184, 184, 189, 189, 190, 190, 199, 199, 225, 225, 266, 266, 283, 283, 287, 287, 311, 311]}}, "density_of_states": {"bin_width_cm-1": 20, "percent_of_modes": [0, 1, 5, 7, 9, 9, 7, 9, 1, 13, 9, 8, 5, 7, 8, 2, 0], "percent_imaginary": 0.1}, "mean_frequency_cm-1": null, "zero_point_energy_meV_per_atom": null, "vibrational_entropy_J_per_K_mol_atoms": null, "isochoric_heat_capacity_J_per_K_mol_atoms": null}, "ground_state": {"method": "r²SCAN", "program": "our DFT code", "energy_above_hull_meV_per_atom": 24, "magnetic_order": "none"}, "notes_on_the_results": {"notes": ["There are imaginary modes at 1 of the 6 wavevectors that were calculated. The lowest calculated mode is 31i cm⁻¹ at the zone-boundary point q = (1, 0, 0) ≡ (0, 1, 0). It has 35% of its kinetic energy on Sr, 19% on Se, 19% on S, 15% on Sc and 13% on Cu, and moves the atoms mostly along c. So the crystal would distort at 0 K, unless zero-point motion prevents it. Heat can make such a structure stable, which harmonic phonons can't show.", "The sums over the modes don't count as values, since they need every mode to be real. With every imaginary mode, which is 0.1% of all, taken as a real one of the same size, the sums over the zone give a mean frequency of 172 cm⁻¹, a zero-point energy of 32.0 meV per atom, and at 298 K an entropy of 33.4 and a heat capacity of 23.3 J/(K·mol of atoms)."]}, "run_times": {"this_property": ["Our DFT code, r²SCAN single point, 15 runs (12 atoms, 96 k-points): 22 to 45 s each on 4 vCPUs (AMD EPYC), summing to 9.7 min.", "Our DFT code, r²SCAN single point, 40 runs (24 atoms, 48 k-points): 21 to 34 s each on 16 vCPUs (AMD EPYC), summing to 18 min.", "Our DFT code, r²SCAN DFPT permittivity and Born charges with their ground state (12 atoms, 96 k-points, further k-points of its own for the field's response): 45 s on 16 vCPUs (AMD EPYC).", "phonopy, phonon spectrum and thermal properties from given force constants (12 atoms): 3 s on 4 vCPUs (AMD EPYC).", "phonopy, phonon density of states from given force constants (12 atoms): 2 s on 4 vCPUs (AMD EPYC).", "phonopy, phonon dispersion from given force constants (12 atoms): 2 s on 4 vCPUs (AMD EPYC).", "Together these used 5.5 vCPU-hours."]}}